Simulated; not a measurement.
{"formula": "YFeRuB2", "space_group": "I-4m2", "property": "relaxed structure and formation energy", "method": {"name": "r²SCAN", "program": "dft", "known_error": "On magnetic metals in our tests, it missed measured formation enthalpies by 0.08 eV per atom and volumes by 2% on average. Its competing phases and elements may have used any of our builds. Put on one zero, their energies agreed within 0.13 meV per atom in nine of ten, but about one magnetic run in fifty ended in another state."}, "notes": ["A learned potential took the relaxation's first steps, and DFT finished it. No distortion of lower symmetry was looked for, except any that an order of spins or orbitals brings, so the crystal may be unstable against one.", "The hull is built from a list of measured and predicted phases of these elements, in the same method. Most of those were relaxed by a learned potential and then loosely by DFT, which in a few left the potential's cell as it was.", "In our tests the cohesive energies of 22 transition metals missed by 0.4 eV per atom on average, and a compound carries its elements' errors in proportion.", "The states at the Fermi level are averaged over about 0.1 eV.", "Our list of phases has no other structure of this formula, so none was compared.", "r²SCAN puts the magnetic metals Cr, Fe and Co too low in energy beside many of their compounds, so one that has been made can seem unstable, most of all where that element is among its competing phases. In our tests, the formation energies of CoSb, Co₂P, Zr₂Co, HfCo₂, FeGe, FeSi and Cr₃Si lay about 0.1 to 0.2 eV per atom above measured ones, but those of Pt's alloys with Cr or Fe (CrPt₃, FePt, FePt₃ and Fe₃Pt) lay about as far below.", "r²SCAN can give a metal moments that are too large, or that the real one lacks, and can choose the wrong order."], "values": {"formation_energy_eV_per_atom": -0.428, "energy_above_hull_meV_per_atom": 94, "cohesive_energy_eV_per_atom": 5.92, "band_gap_eV": 0.0, "states_at_fermi_level_per_eV_per_atom": 0.48, "unenhanced_sommerfeld_coefficient_mJ_per_K2_per_mol_of_atoms": 1.12, "density_g_per_cm3": 6.82, "volume_Å3_per_atom": 13.03, "magnetic_order": "ferromagnetic", "kind_of_order_is_decided_in_this_method": true, "net_moment_μB_per_formula_unit": 2.09, "dimensions_of_bonding": 3, "is_polar": false, "nearest_neighbours_Å": {"Fe–B": 2.14, "Ru–B": 2.14, "Y–B": 2.9}, "neighbours": {"Y": "8 B at 2.90 Å, 4 Fe at 3.06 Å, 4 Ru at 3.06 Å and 4 Y at 3.64 Å [distorted YB₈ cube; 2 more B at 3.58 Å]", "Fe": "4 B at 2.14 Å, 4 Ru at 2.57 Å and 4 Y at 3.06 Å [FeB₄ tetrahedron, angles 106 to 117°]", "Ru": "4 B at 2.14 Å, 4 Fe at 2.57 Å and 4 Y at 3.06 Å [RuB₄ tetrahedron, angles 106 to 117°]", "B": "2 Fe at 2.14 Å, 2 Ru at 2.14 Å and 4 Y at 2.90 Å"}, "shortest_distances_of_other_pairs_Å": {"Fe–Fe": 3.64, "Ru–Ru": 3.64}, "lowest_mixture_of_other_formulas": [{"formula": "YRu2B2", "space_group": "Fddd", "share_of_atoms": 0.385, "formation_energy_eV_per_atom": -0.617, "structure_is_by_analogy": true}, {"formula": "Y2RuB6", "space_group": "Pbam", "share_of_atoms": 0.347, "formation_energy_eV_per_atom": -0.732, "structure_is_from": "the Materials Project"}, {"formula": "Y2Fe14B", "space_group": "P4_2/mnm", "share_of_atoms": 0.243, "formation_energy_eV_per_atom": -0.089, "structure_is_from": "the Materials Project"}, {"formula": "Y7Ru3", "space_group": "Pnma", "share_of_atoms": 0.025, "formation_energy_eV_per_atom": -0.326, "structure_is_by_analogy": true}], "energy_above_that_mixture_meV_per_atom": 94}, "structure": {"cell": {"a": 3.638, "c": 9.846}, "sites": [["Y", "2a", 0, 0, 0], ["Fe", "2c", 0, 0.5, 0.25], ["Ru", "2d", 0, 0.5, 0.75], ["B", "4e", 0, 0, 0.3638]], "relaxed_in": "r²SCAN", "before_relaxation": {"source": "a calculated one from the Alexandria database", "space_group": "I-4m2", "cell": {"a": 3.748, "c": 9.58}, "sites": [["Y", "2a", 0, 0, 0], ["Fe", "2c", 0, 0.5, 0.25], ["Ru", "2d", 0, 0.5, 0.75], ["B", "4e", 0, 0, 0.344]]}}, "notes_on_the_results": {"notes": ["The formation energy is relative to hcp Y (ferromagnetic in r²SCAN, unlike the real metal; the moments lower that metal by about 40 meV per Y atom), ferromagnetic bcc Fe, hcp Ru and α-rhombohedral B."]}, "run_times": {"relaxation_and_ground_state": ["The learned potential PET-OMat, first guess at the structure, which DFT may not use (5 atoms): 14 s on 4 vCPUs (AMD EPYC).", "r²SCAN single point, 11 runs: from 4 s (5 atoms, 800 k-points, light settings) to 43 s (10 atoms, 400 k-points, spin-polarised, light settings) on 4 vCPUs, summing to 2.7 min.", "r²SCAN single point, 6 runs (spin-polarised): from 12 s (10 atoms, 288 k-points, light settings) to 19 s (20 atoms, 392 k-points) on 16 vCPUs (AMD EPYC), summing to 91 s.", "r²SCAN relaxation (5 atoms, 576 k-points, spin-polarised, 9 steps): 29 s on 4 vCPUs (AMD EPYC).", "r²SCAN relaxation, 3 runs (spin-polarised): from 28 s (10 atoms, 300 k-points, 11 steps) to 39 s (20 atoms, 392 k-points, 4 steps) on 16 vCPUs (AMD EPYC), summing to 95 s.", "r²SCAN single point with band energies (5 atoms, 1,568 k-points, bands at 284 k-points, spin-polarised): 8 s on 16 vCPUs (AMD EPYC).", "Together these used 66 vCPU-minutes."]}}